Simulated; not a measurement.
{"fragment": "MoOBr2", "formula": "MoOBr2", "covered_by": "C*, 10 in the cell, or 8.9 a nm²", "face": "Mo(110)", "about": "Part of a network of reactions for the thermal atomic layer deposition of Mo on itself. The slab was cut from the crystal at rev-vdW-DF2's lattice (a = 3.149 Å), and is 6.7 Å thick, with its lowest 50% of atoms held. In rev-vdW-DF2's tests of this slab with Cl, CO and an adatom, a finer k-mesh than the energies' moved an energy of adsorption by up to 0.03 eV (1.5%), a wider cell (where the site was the same) by 0.02 eV (0.8%), and more held layers by 0.02 eV (0.9%), where the percentages are of those energies' mean size. ", "method": "Plane-wave PAW DFT in our DFT code. rev-vdW-DF2 made the structures and vibrations, from starts that learned potentials proposed, and r²SCAN+rVV10, optB88-vdW and RPBE are single points on those structures. optB88-vdW is close kin to rev-vdW-DF2, so their agreement shows little. RPBE has no dispersion, so it binds large fragments too weakly, to the slab and to each other. A star marks what is adsorbed. Energies are electronic, with no zero-point energy unless they say so. PET-MAD ran with D3 dispersion. The slab is Mo64, with its lowest 32 atoms held, in a cell of 1.12 nm² by 22.5 Å, with a dipole correction. Its k-mesh is 2×2 shifted for structures and 3×3 for energies, which are extrapolated from a Gaussian smearing of 0.2 eV. Each energy had a search for lower electronic states. rev-vdW-DF2's also tested for a magnet, and the other methods have spin only where it found one. In a bond or a structure the slab's atoms are marked (s) and the layer's (l), and z is from the slab's highest atom under the layer alone. Atoms count as bonded within 1.22 times the sum of their covalent radii plus 0.1 Å, and hollows of different stacking aren't told apart. Wavenumbers are with the slab held still, so by the reduced mass the stretch of a bond to one of its atoms is too low, by up to about half where that atom is much the lighter. The layer is held still too, so the stretch of a heavy atom's bond to one of its light atoms can be several times too low. The layer's copies are spectators, and whatever the equation names is added to them. Every structure has that same count, which stay whole on the slab but are arranged anew, and its energy is taken against the layer alone, as its own search arranged it, which needn't be the lowest way. What is added can squeeze the spectators into the rest of a small cell, which can cost more than on a wide face at this coverage. Only a metal atom that is added, bare or in a complex, may bond to spectators, and not if one of its ligands is their like. Any other bond to one counts as another species, and so as another step. Whether such a layer would form, or last at a process's temperature, isn't tested here.", "the_layer_alone_in_rev-vdW-DF2": {"copies_by_their_bonds": {"C to 3 Mo": 3, "C to 5 Mo": 3, "C to 6 Mo": 2, "C to 4 Mo": 2}, "copies_under_a_slab_atom": 4, "it_rebuilds_the_face": "It moves atoms of the slab by up to about 1.5 Å."}, "known_errors": ["Against 9 binding energies of H, O and small molecules on Ru, Rh and Ir, derived from measurements, the mean absolute error was 0.33 eV (29% of the mean size) in rev-vdW-DF2, 0.49 (43%) in r²SCAN+rVV10, 0.33 (29%) in optB88-vdW and 0.29 (25%) in RPBE. In rev-vdW-DF2, all of them were too strong. RPBE's error is mostly that of NH₃ and two alkanes, which it binds too weakly or not at all. In rev-vdW-DF2, 7 differences between them of over 0.2 eV (0.61 on average) were 25% off, and 100% had the right sign. So rev-vdW-DF2 missed our pass mark (0.2 eV and 25%, with differences under 50% off and 85% right in sign). Trends between faces are barely tested. No measured case had a halogen, a precursor or a large ligand, or was on Mo or a compound.", "In all 26 whole reactions that were checked against tabulated enthalpies (of metal halides, carbonyls and RuO₄), all four methods put the way from the gaseous precursor to the film too far uphill, by a mean 1.6 to 1.9 eV a molecule (47% to 57% of the mean size). Their spread doesn't show this error, and how it's shared among the steps is unknown.", "That check is of clean faces. Among spectators only two values were checked, water's binding among O on Ru and CO's barrier to burning among O on Rh (with 0.44 of a layer, against the measured 0.5), and the mean absolute error was 0.18 eV (20% of the mean size) in rev-vdW-DF2, 0.33 (37%) in r²SCAN+rVV10, 0.18 (21%) in optB88-vdW and 0.27 (30%) in RPBE. These are too few for a pass.", "A lower arrangement may exist. A fragment that is no step's reactant has seldom had such a start.", "Of 161 random states and tops on covered faces, a search twice as long from another seed found one lower by over 0.1 eV for 29 (18%), by 1.12 eV at most, and only a higher one for 25. It found one for 1 of the 2 that had none.", "In 14 random cases with no spin in the narrower cells, VASP's r²SCAN+rVV10 gave the saddles' heights over their two ends within 0.008 eV of this program's on average (1.0% of their mean size), and 0.04 eV at worst."], "search": "The learned potential PET-MAD relaxed 56 starts, and then 32 changes to the lowest. Some were set aside, as it broke up (17 starts); two spectators came within bonding distance (9 starts); it bonded to a spectator (1 start); one of the slab's atoms left its site (1 start). Another learned potential relaxed the lowest again. DFT relaxed 3 of the proposed structures.", "reaction": "MoOBr2(g) → MoOBr2*", "its_energy_eV": {"covered": {"rev-vdW-DF2": -6.2, "r²SCAN+rVV10": -6.09, "optB88-vdW": -6.14, "RPBE": -4.35, "range": "1.85 eV, 32% of their mean size (0.11 eV without RPBE)", "signs": "agree"}}, "in_rev-vdW-DF2": {"bonded": "Mo to 6 Mo; Br to 2 Mo; Br to 1 Mo; O to 1 Mo; Mo to a spectator's C", "bonds_to_the_slab_Å": {"Mo1–Mo(s)": [2.49, 2.89, 2.95, 3.02, 3.2, 3.31], "Br2–Mo(s)": [2.61, 2.68], "Br3–Mo(s)": [2.55], "O4–Mo(s)": [1.84]}, "own_bonds_Å": {"Mo1–Br2": 2.93, "Mo1–Br3": 2.72, "Mo1–O4": 2.09}, "bader_charge_e": -1.0, "bader_charges_e": {"Mo1": 0.92, "Br2": -0.5, "Br3": -0.42, "O4": -0.99}, "work_function_eV": {"the_layer_alone": 5.08, "with_it": 5.06}, "wavenumbers_cm-1": "61 65 75 95 101 149 161 177 203 216 325 621", "to_the_nearest_spectators_Å": ["Mo1–C(l) 2.13", "Br3–C(l) 3.41", "Mo1–C(l) 3.57"], "structure_Å": "Mo1 0.00 0.00 0.73; Br2 -1.07 2.55 1.70; Br3 0.74 -2.04 2.36; O4 1.85 0.77 1.33; Mo(s) 0.71 1.97 -1.45; Mo(s) 1.76 -0.78 -1.43; Mo(s) 2.80 1.27 -0.17; Mo(s) -2.06 2.17 -0.69; Mo(s) 0.49 -2.80 -0.06; Mo(s) -0.86 -0.49 -1.56; Mo(s) -0.40 4.35 -0.16; C(l) -1.40 -1.51 0.18; C(l) 1.98 -4.31 0.14; C(l) -1.21 1.44 -2.30"}, "notes": ["So that value says nothing of the layer's effect, and isn't given."], "doubts": ["Some of these results are doubtful; see the notes after them."], "notes_on_the_results": {"doubts": ["MoOBr2*, with the layer, moves an atom of the slab by about 1.62 Å, so it doesn't simply lie on the face as that was cut.", "In rev-vdW-DF2 2 of 3 starts of MoOBr2* didn't stay as they were. The lowest of those became MoOBr* + Br*, 0.04 eV below the given state, which may be short-lived."]}, "run_times": ["a search for a fragment's layers with the learned potential PET-MAD (82 atoms): 2,179 s on 16 vCPUs (AMD EPYC).", "anneals by molecular dynamics, and relaxations with a learned potential, and not DFT (74 atoms): 106 s on one shared H100.", "relaxations with a learned potential, and not DFT, 2 runs (74 to 78 atoms): 1 s each on one shared H100.", "rev-vdW-DF2 relaxation of a slab in our DFT code, 8 runs (74 to 78 atoms): 49 to 287 s each on 16 vCPUs (AMD EPYC, Intel Xeon).", "rev-vdW-DF2 single point on a slab in our DFT code, with a search for lower electronic states, 3 runs (74 to 78 atoms): 37 to 441 s each on 16 vCPUs (AMD EPYC).", "a search for a fragment's poses with the learned potential PET-MAD (68 atoms): 330 s on 16 vCPUs (AMD EPYC).", "a search for a fragment's poses among spectators with the learned potential PET-MAD (78 atoms): 528 s on 16 vCPUs (AMD EPYC).", "r²SCAN+rVV10 single point on a slab in our DFT code, with a search for lower electronic states, 2 runs (74 to 78 atoms): 177 to 426 s each on 16 vCPUs (AMD EPYC, Intel Xeon).", "optB88-vdW single point on a slab in our DFT code, with a search for lower electronic states, 2 runs (74 to 78 atoms): 43 to 136 s each on 16 vCPUs (AMD EPYC, Intel Xeon).", "RPBE single point on a slab in our DFT code, with a search for lower electronic states, 2 runs (74 to 78 atoms): 40 to 48 s each on 16 vCPUs (AMD EPYC).", "rev-vdW-DF2 force constants of an adsorbate by finite differences in our DFT code (78 atoms): 322 s on 16 vCPUs (AMD EPYC)."]}